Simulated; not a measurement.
{"conductor": "Rh (fcc)", "space_group": "Fm-3m (225)", "shape": "a free-standing (111) film", "atoms_in_the_bare_cut's_repeat": "Rh5", "cover_on_the_upper_face": "O", "nominal_thickness_nm_at_r²SCAN's_lattice": 1.1, "series": ["The (111) films of Rh (fcc), with O on the upper face", "Covers on the 1.10 nm (111) film of Rh (fcc)"], "about": "The ballistic conductance counts the channels that are open along the current, with the atoms at rest. It's the most that this perfect periodic structure could pass, with ideal contacts, and isn't a resistivity: a real line conducts far less once it's longer than a mean free path, and roughness can scatter its surface's states most.", "method": "Plane-wave PAW DFT in VASP, in r²SCAN, PBEsol and RPBE, at 450 eV, with the datasets O and Rh_pv, about 13 Å of vacuum and no dipole correction. The structure is r²SCAN's, and in PBEsol and RPBE it's scaled evenly to that method's own bulk volume, without being relaxed again. The self-consistent run, which gives the work function, has a Gaussian smearing of 0.06 eV, and k-points that span 60 Å or more. In its fixed potential we took the bands and their slopes at 170 k-points in r²SCAN. Our own script then continued each level linearly across its cell of that mesh, found the chemical potential at 300 K, and averaged the number of open channels over the electrons' energies. The bulk's values are calculated likewise, along the same direction. The nominal thickness is that of a layer that holds the conductor's atoms at the bulk's mean volume for an atom. The adsorption energy is over the bare film and half of a molecule of O2, at 0 K and with no zero-point energy, so a negative one binds. 1 fΩ m² is 10⁻¹⁵ Ω m², and one quantum is 77.5 µS.", "structure_found_by": "It's a flat cut through the crystal. It keeps r²SCAN's bulk lattice along its plane, in the shortest repeat. PBEsol relaxed all its atoms, both as cut and from a shaken start with no symmetry. The shaken one ended no lower, to within 4 meV, so r²SCAN then relaxed the other. Longer repeats and other packings weren't searched, so it needn't be the lowest form, and a real film might reconstruct or break up. One O atom in each 2 of those repeats was then set on the upper face at 6 places in turn, and the whole film was shaken and relaxed in PBEsol. Those ended up to 0.14 eV apart, and r²SCAN relaxed the lowest, in any symmetry that it nearly had and that cost it no energy. It did the same for the next that was over 0.02 eV higher, and this is the lower of the two. Other coverages, other orders and starts beneath the face weren't tried. The cover has one atom in every 2 repeats of the bare film, or 8.0 per nm². It's perfectly ordered, so it changes the bands but scatters nothing. Its atoms lie 2.7 Å apart, in rows that are 4.7 Å apart and run at 60° to [10-1] and 30° to [1-21]. r²SCAN's relaxation has 0.1 eV of smearing, and k-points that span 40 Å or more. With those it also tried a start with parallel moments and one with mixed signs. The cell is 0.003 eV lower with moments, so it was relaxed again with them, and the other methods start from those. Each method's final run also started from larger moments, whose state is taken, with no further relaxation, if it's over 3 meV lower. Another magnetic order may be lower still. The bare film, with which it's compared, is magnetic.", "tests": "Our sums gave free electrons' exact conductance within 1% in one, two and three dimensions, but they can miscount at a node or a small gap, usually upwards, unless the mesh there is very fine. Several metals' bulk conductances are within about 1% of those that a second code, our DFT code, gave by another method, and CoSi's and CuAl2's within 3%. A finer mesh moved most tested bulks' by at most about 1%. In seven films, of Cu, Ru, Mo, NiAl, MoP, CoSi and NbAs, a cutoff of 600 eV, 5 Å more vacuum, denser k-points or a finer mesh for the bands moved r²SCAN's conductance by at most 1.1%, its excess energy by 0.4% and its work function by 0.03 eV (0.7%). ", "lab_check": "The conductance hasn't been checked against measurements. The work functions missed our check, on 24 clean faces of ten elements, in films of 1.5 nm or more, against Derry, Kern and Worth's recommended values (as arXiv:1902.07811 quotes them). On average r²SCAN's were 0.28 eV (5.9%) off, PBEsol's 0.20 eV (4.2%) and RPBE's 0.41 eV (8.7%), mostly too low, where our mark was 5%. Their changes between faces were 38 to 43% off, against a mark of 35%, though about 89% had the right sign.", "doubts": ["Some of these results are doubtful; see the notes after them."], "results": {"r²SCAN": {"ballistic_conductance_along": {"[10-1]": {"in_quanta_of_2e2_over_h_per_nm_of_width": 21.4, "per_area_of_the_cross_section_per_fOhm_m2": 1.51, "the_bulk's_per_fOhm_m2": 2.31, "over_the_bulk's": 0.654, "over_the_bare_film's": 0.854, "quanta_with_the_chemical_potential_shifted_by_eV": {"-0.2": 22.8, "-0.1": 22.1, "+0.1": 20.6, "+0.2": 19.1}, "percent_in_the_up_spin": 49, "conductivity_over_the_bulk's_if_all_states_had_one_lifetime": 0.452}, "[1-21]": {"in_quanta_of_2e2_over_h_per_nm_of_width": 22.2, "per_area_of_the_cross_section_per_fOhm_m2": 1.57, "the_bulk's_per_fOhm_m2": 2.31, "over_the_bulk's": 0.68, "over_the_bare_film's": 0.904, "quanta_with_the_chemical_potential_shifted_by_eV": {"-0.2": 22.7, "-0.1": 22.6, "+0.1": 21.5, "+0.2": 20.3}, "percent_in_the_up_spin": 49, "conductivity_over_the_bulk's_if_all_states_had_one_lifetime": 0.503}}, "density_of_states_at_the_chemical_potential_per_eV_and_atom_of_the_conductor": 1.22, "the_bulk's_density_of_states": 1.23, "mean_of_the_two_faces'_work_functions_eV": 5.64, "adsorption_energy_eV_per_atom": -2.01, "moments_in_the_atoms'_spheres_muB": {"least": -0.08, "most": 0.3, "sum": 0.5}}, "PBEsol": {"lengths_scaled_by": 0.9935, "ballistic_conductance_along": {"[10-1]": {"in_quanta_of_2e2_over_h_per_nm_of_width": 21.9, "per_area_of_the_cross_section_per_fOhm_m2": 1.56, "the_bulk's_per_fOhm_m2": 2.33, "over_the_bulk's": 0.669, "over_the_bare_film's": 0.815, "quanta_with_the_chemical_potential_shifted_by_eV": {"-0.2": 22.1, "-0.1": 23.3, "+0.1": 20.3, "+0.2": 19.5}, "conductivity_over_the_bulk's_if_all_states_had_one_lifetime": 0.447}, "[1-21]": {"in_quanta_of_2e2_over_h_per_nm_of_width": 22.6, "per_area_of_the_cross_section_per_fOhm_m2": 1.61, "the_bulk's_per_fOhm_m2": 2.32, "over_the_bulk's": 0.692, "over_the_bare_film's": 0.863, "quanta_with_the_chemical_potential_shifted_by_eV": {"-0.2": 22.2, "-0.1": 23.7, "+0.1": 21.1, "+0.2": 20.9}, "conductivity_over_the_bulk's_if_all_states_had_one_lifetime": 0.498}}, "density_of_states_at_the_chemical_potential_per_eV_and_atom_of_the_conductor": 1.27, "the_bulk's_density_of_states": 1.24, "mean_of_the_two_faces'_work_functions_eV": 5.66, "adsorption_energy_eV_per_atom": -2.1, "moments_in_the_atoms'_spheres_muB": "none"}, "RPBE": {"lengths_scaled_by": 1.0128, "ballistic_conductance_along": {"[10-1]": {"in_quanta_of_2e2_over_h_per_nm_of_width": 21.5, "per_area_of_the_cross_section_per_fOhm_m2": 1.49, "the_bulk's_per_fOhm_m2": 2.26, "over_the_bulk's": 0.661, "over_the_bare_film's": 0.821, "quanta_with_the_chemical_potential_shifted_by_eV": {"-0.2": 21.5, "-0.1": 23.0, "+0.1": 19.9, "+0.2": 19.0}, "conductivity_over_the_bulk's_if_all_states_had_one_lifetime": 0.444}, "[1-21]": {"in_quanta_of_2e2_over_h_per_nm_of_width": 22.2, "per_area_of_the_cross_section_per_fOhm_m2": 1.55, "the_bulk's_per_fOhm_m2": 2.26, "over_the_bulk's": 0.686, "over_the_bare_film's": 0.872, "quanta_with_the_chemical_potential_shifted_by_eV": {"-0.2": 21.5, "-0.1": 23.2, "+0.1": 20.7, "+0.2": 20.4}, "conductivity_over_the_bulk's_if_all_states_had_one_lifetime": 0.497}}, "density_of_states_at_the_chemical_potential_per_eV_and_atom_of_the_conductor": 1.4, "the_bulk's_density_of_states": 1.38, "mean_of_the_two_faces'_work_functions_eV": 5.43, "adsorption_energy_eV_per_atom": -1.59, "moments_in_the_atoms'_spheres_muB": "none"}}, "agreement_on_the_conductance_per_area": {"[10-1]": {"range_across_methods_as_percent_of_their_mean": 4, "it_is": "below the bulk's in every method"}, "[1-21]": {"range_across_methods_as_percent_of_their_mean": 4, "it_is": "below the bulk's in every method"}}, "inside_the_film": {"about": "In r²SCAN. The shares of the conductance along [10-1] weigh each state by its projections on the atoms' spheres, which favour d orbitals.", "layers": 5, "spacings_of_the_top_layers_in_the_bulk_and_here_A": [[2.197, 2.254], [2.197, 2.194], [2.197, 2.183]], "the_cover": {"atoms_per_nm2": 8.0, "height_over_the_conductor's_highest_atom_A": 1.16, "bonds_within_1.25_times_its_shortest_A": {"Rh": [1.95, 1.98, 1.98]}, "percent_of_the_conductance": 1.2}, "percent_of_the_conductance_by_layer_from_the_top": [["Rh2", 17.7], ["Rh2", 19.8], ["Rh2", 18.1], ["Rh2", 21.0], ["Rh2", 22.2]]}, "structure_in_r²SCAN": {"repeat_A": [[4.0353, 2.3298, 0.0], [-1.3451, 2.3298, 0.0]], "currents'_directions": {"[10-1]": [1.0, 0.0, 0.0], "[1-21]": [0.0, -1.0, 0.0]}, "atoms_A": [["Rh", 1.468, 0.847, 7.588], ["Rh", 0.131, 0.075, 9.741], ["Rh", 2.838, 1.638, 11.926], ["Rh", 1.481, 0.855, 14.149], ["Rh", 0.114, 0.065, 16.334], ["Rh", 2.825, 3.184, 7.587], ["Rh", 1.476, 2.405, 9.742], ["Rh", 4.175, 3.963, 11.923], ["Rh", 2.829, 3.186, 14.087], ["Rh", 1.402, 2.362, 16.411], ["O", -1.198, -0.692, 17.568]], "their_moments_muB": [0.31, 0.11, -0.05, -0.06, -0.03, 0.26, 0.13, -0.07, -0.08, -0.01, 0.0]}, "notes_on_the_results": {"doubts": ["It has moments in r²SCAN, unlike the bulk in these runs. r²SCAN tends to overestimate a metal's moments, so they may be too large or spurious.", "The methods differ by over half on the largest moment, which is part of their spread."]}, "run_times": ["r²SCAN relaxation of a bulk crystal, in VASP, 2 runs (1 atoms): 15 to 30 s each on 16 vCPUs (AMD EPYC).", "r²SCAN bands of a bulk crystal, in VASP (1 atoms): 231 s on 16 vCPUs (Intel Xeon).", "PBEsol relaxation of a bulk crystal, in VASP, 2 runs (1 atoms): 5 to 12 s each on 16 vCPUs (AMD EPYC).", "PBEsol bands of a bulk crystal, in VASP (1 atoms): 99 s on 16 vCPUs (AMD EPYC).", "RPBE relaxation of a bulk crystal, in VASP, 2 runs (1 atoms): 14 to 16 s each on 16 vCPUs (AMD EPYC).", "RPBE bands of a bulk crystal, in VASP (1 atoms): 103 s on 16 vCPUs (AMD EPYC).", "PBEsol relaxation of a film, in VASP, 10 runs (5 to 11 atoms): 64 to 2,044 s each on 16 vCPUs (AMD EPYC, Intel Xeon).", "r²SCAN relaxation of a film, in VASP, 5 runs (5 to 11 atoms): 184 to 1,498 s each on 16 vCPUs (AMD EPYC, Intel Xeon).", "r²SCAN single point of a film, in VASP, 10 runs (5 to 11 atoms): 216 to 1,597 s each on 16 vCPUs (AMD EPYC, Intel Xeon).", "r²SCAN bands of a film, in VASP, 2 runs (5 to 11 atoms): 514 to 4,417 s each on 16 vCPUs (AMD EPYC).", "r²SCAN single point of a bulk crystal, in VASP (1 atoms): 71 s on 16 vCPUs (Intel Xeon).", "PBEsol bands of a film, in VASP, 2 runs (5 to 11 atoms): 254 to 1,351 s each on 16 vCPUs (AMD EPYC, Intel Xeon).", "PBEsol single point of a film, in VASP, 4 runs (5 to 11 atoms): 73 to 628 s each on 16 vCPUs (AMD EPYC, Intel Xeon).", "PBEsol single point of a bulk crystal, in VASP (1 atoms): 22 s on 16 vCPUs (AMD EPYC).", "RPBE bands of a film, in VASP, 2 runs (5 to 11 atoms): 228 to 1,438 s each on 16 vCPUs (Intel Xeon).", "RPBE single point of a film, in VASP, 4 runs (5 to 11 atoms): 94 to 998 s each on 16 vCPUs (AMD EPYC).", "RPBE single point of a bulk crystal, in VASP (1 atoms): 17 s on 16 vCPUs (AMD EPYC).", "r²SCAN relaxation of a molecule, in VASP, 2 runs (2 atoms): 24 to 63 s each on 16 vCPUs (AMD EPYC).", "r²SCAN single point of a molecule, in VASP (2 atoms): 34 s on 16 vCPUs (AMD EPYC).", "PBEsol relaxation of a molecule, in VASP, 2 runs (2 atoms): 14 to 30 s each on 16 vCPUs (AMD EPYC).", "PBEsol single point of a molecule, in VASP (2 atoms): 14 s on 16 vCPUs (AMD EPYC).", "RPBE relaxation of a molecule, in VASP, 2 runs (2 atoms): 17 to 28 s each on 16 vCPUs (AMD EPYC).", "RPBE single point of a molecule, in VASP (2 atoms): 13 s on 16 vCPUs (AMD EPYC)."]}